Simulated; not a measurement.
{"formula": "Th3N4", "space_group": "R-3m", "property": "band gap", "method": {"name": "HSE06, without phonons or spin–orbit coupling, but for the values that name the coupling", "program": "dft", "known_error": "In our tests on 150 semiconductors to which it gave 1 to 4 eV, HSE06 missed the measured gap by 0.3 eV on average, and was up to about 1 eV too narrow in ionic ones."}, "notes": ["HSE06's band edges were sought on its k-mesh, at points where the ground state's bands lie at or near their edges, and where its own levels pointed to a narrower gap. So a place that symmetry doesn't fix is usually taken from those bands, and is only rough.", "The change that spin–orbit coupling makes to the gap is from HSE06 made self-consistent with it.", "In our tests on 16 gaps under 4 eV, HSE06 with the coupling was 0.2 eV narrower than measured on average, and it can be 1 eV narrower in an ionic crystal.", "Coordinates of k are in the reciprocal axes of the conventional cell."], "values": {"band_gap_eV": 2.39, "gap_type": "indirect", "valence_top_at": "near k = (0.31, 0.35, 0.81)", "conduction_bottom_at": "zone-boundary point k = (0, 0.5, 1)", "least_direct_gap_eV": 2.86, "least_direct_gap_at": "near k = (0.29, 0.35, 1)", "band_gap_with_spin_orbit_eV": 2.28, "least_direct_gap_with_spin_orbit_eV": 2.76}, "measured": ["Measured: band gap 1.7 eV."], "structure": {"cell": {"a": 3.874, "c": 27.468}, "sites": [["Th", "3a", 0, 0, 0], ["Th", "6c", 0, 0, 0.2219], ["N", "6c", 0, 0, 0.1325], ["N", "6c", 0, 0, 0.377]], "relaxed_in": "r²SCAN", "starting_structure": "a measured one from the Crystallography Open Database"}, "ground_state": {"method": "r²SCAN", "program": "dft", "energy_above_hull_meV_per_atom": 0, "band_gap_eV": 1.78, "band_gap_with_spin_orbit_eV": 1.69, "magnetic_order": "none"}, "run_times": {"this_property": ["HSE06 single point with band energies, 2 runs (7 atoms, bands at 3 k-points): 9 s (49 k-points) and 11 s (100 k-points) on 16 vCPUs (AMD EPYC).", "HSE06+SOC single point with band energies (7 atoms, 49 k-points, bands at 3 k-points): 43 s on 16 vCPUs (AMD EPYC).", "Together these used 17 vCPU-minutes."]}}